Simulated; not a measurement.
{"formula": "Ru2AlGe", "space_group": "Pmma", "property": "Bader charges", "method": {"name": "r²SCAN, with Bader's analysis of the density", "program": "our DFT code", "known_error": "In our tests on over 100 crystals, our DFT code's and VASP's mean charges of an element differed by 0.01 e in the median, and by about 0.3 e at most, in perchlorates, where our DFT code's match a calculation with all the electrons."}, "notes": ["Sites are numbered by element in the order of the structure's list, and are given only where an element's atoms differ by 0.05 e or more.", "A Bader charge is not an oxidation state: in a salt it's usually smaller, and in an alloy it also counts how the atoms share the space.", "Our own script averages the atoms' charges, and gives any maximum of the density on a bond between two like atoms of a non-metal or metalloid to those atoms.", "Electrons between the atoms, as in an electride, count as an atom's unless the density has a maximum there."], "structure": {"cell": {"a": 4.217, "b": 2.995, "c": 8.469}, "sites": [["Ru", "2e", 0.25, 0, 0.1182], ["Ru", "2e", 0.25, 0, 0.629], ["Al", "2f", 0.25, 0.5, 0.3798], ["Ge", "2f", 0.25, 0.5, 0.8669]], "relaxed_in": "r²SCAN", "starting_structure": "a calculated one from the Alexandria database"}, "values": {"mean_charges_e": {"Ru": -1.21, "Al": 2.07, "Ge": 0.36}, "charges_of_unlike_sites_e": {"Ru1": -0.71, "Ru2": -1.72}, "mean_basin_volumes_Å3": {"Ru": 18.3, "Al": 5.0, "Ge": 11.9}}, "ground_state": {"method": "r²SCAN", "program": "our DFT code", "energy_above_hull_meV_per_atom": 6, "magnetic_order": "none"}, "run_times": {"this_property": ["Our DFT code, r²SCAN single point with Bader charges (8 atoms, 840 k-points): 68 s on 4 vCPUs (Intel Xeon)."]}}